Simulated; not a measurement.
{"formula": "Sc8PdAu2", "space_group": "C2/m", "property": "relaxed structure and formation energy", "method": {"name": "r²SCAN", "program": "our DFT code", "known_error": "On alloys and other crystals with few anions or none in our tests, it missed measured formation enthalpies by 0.05 eV per atom and volumes by 1.5% on average. Its competing phases and elements may have used any of our builds. Put on one zero, their energies agreed within 0.13 meV per atom in nine of ten, but about one magnetic run in fifty ended in another state."}, "notes": ["A learned potential took the relaxation's first steps, and DFT finished it. No distortion of lower symmetry was looked for, except any that an order of spins or orbitals brings, so the crystal may be unstable against one.", "The values with spin–orbit coupling rest on a further run, with no atom moved and the spins started along c. All the others leave it out. In our tests on six compounds, our DFT code and VASP differed by 0.01 eV per atom on average in the coupling's effect on the formation energy.", "The hull is built from a list of measured and predicted phases of these elements, in the same method. Most of those were relaxed by a learned potential and then loosely by DFT, which in a few left the potential's cell as it was.", "In our tests the cohesive energies of 22 transition metals missed by 0.4 eV per atom on average, and a compound carries its elements' errors in proportion.", "The states at the Fermi level are averaged over about 0.1 eV.", "A label such as Sc1 counts that element's sites, in the structure's order.", "The formation energy is relative to hcp Sc (ferromagnetic in r²SCAN, unlike the real metal; the moments lower that metal by about 40 meV per Sc atom), fcc Pd (ferromagnetic in r²SCAN, unlike the real metal; the moments lower that metal by about 10 meV per Pd atom) and fcc Au.", "Our list of phases has no other structure of this formula, so none was compared."], "caution": "Some of these results are doubtful; see the notes after them.", "values": {"formation_energy_eV_per_atom": -0.534, "energy_above_hull_meV_per_atom": 36, "cohesive_energy_eV_per_atom": 4.46, "band_gap_eV": 0.0, "states_at_fermi_level_per_eV_per_atom": 0.44, "unenhanced_sommerfeld_coefficient_mJ_per_K2_per_mol_of_atoms": 1.04, "density_g_per_cm3": 6.04, "volume_Å3_per_atom": 21.5, "magnetic_order": "antiferromagnetic", "kind_of_order_is_decided_in_this_method": false, "net_moment_μB_per_formula_unit": 0.0, "formation_energy_with_spin_orbit_eV_per_atom": -0.557, "band_gap_with_spin_orbit_eV": 0.0, "states_at_fermi_level_with_spin_orbit_per_eV_per_atom": 0.45, "dimensions_of_bonding": 3, "is_polar": false, "nearest_neighbours_Å": {"Sc–Au": 2.7, "Sc–Pd": 2.73}, "neighbours": {"Sc1": "1 Pd at 2.81 Å, 2 Au at 3.02 Å and 10 Sc at 3.13 to 3.66 Å", "Sc2": "3 Au (1 at 2.70 and 2 at 2.98 Å), 1 Pd at 2.73 Å and 9 Sc at 3.14 to 3.66 Å", "Sc3": "3 Au (1 at 2.70 and 2 at 3.08 Å) and 10 Sc at 3.16 to 3.62 Å", "Sc4": "1 Au at 2.73 Å, 2 Pd at 2.89 Å and 10 Sc at 3.13 to 3.62 Å", "Pd": "8 Sc (2 at 2.73, 2 at 2.81 and 4 at 2.89 Å) [cube]", "Au": "9 Sc at 2.70 to 3.08 Å"}, "lowest_mixture_of_other_formulas": [{"formula": "Sc2Au", "space_group": "Pnma", "share_of_atoms": 0.545, "formation_energy_eV_per_atom": -0.715, "structure_is_from": "the Materials Project"}, {"formula": "Sc2Pd", "space_group": "Fd-3m", "share_of_atoms": 0.273, "formation_energy_eV_per_atom": -0.662, "structure_is_from": "the Materials Project"}, {"formula": "Sc", "share_of_atoms": 0.182}], "energy_above_that_mixture_meV_per_atom": 36}, "structure": {"cell": {"a": 16.133, "b": 4.792, "c": 6.447, "beta": 108.37}, "sites": [["Sc", "4i", 0.093, 0, 0.4489], ["Sc", "4i", 0.1639, 0, 0.9621], ["Sc", "4i", 0.3026, 0, 0.7009], ["Sc", "4i", 0.474, 0, 0.2226], ["Pd", "2a", 0, 0, 0], ["Au", "4i", 0.3163, 0, 0.2941]], "relaxed_in": "r²SCAN", "before_relaxation": {"source": "a guess, made by putting other elements into a known structure and scaling its cell", "space_group": "C2/m", "cell": {"a": 16.205, "b": 4.832, "c": 6.398, "beta": 108.49}, "sites": [["Sc", "4i", 0.0931, 0, 0.4439], ["Sc", "4i", 0.1662, 0, 0.9717], ["Sc", "4i", 0.3024, 0, 0.6893], ["Sc", "4i", 0.4705, 0, 0.2115], ["Pd", "2a", 0, 0, 0], ["Au", "4i", 0.3175, 0, 0.2898]]}}, "notes_on_the_results": {"notes": ["The magnetic order is undecided, since the lowest states are too close to rank with confidence. DFT often gives a metal weak moments that the real one lacks, so this one's may not be real."]}, "run_times": {"relaxation_and_ground_state": ["The learned potential PET-MAD, first guess at the structure, which DFT may not use (11 atoms): 10 s on 4 vCPUs (Intel Xeon).", "Our DFT code, r²SCAN single point, 2 runs (11 atoms): 30 s (48 k-points, spin-polarised) and 30 s (144 k-points, light settings) on 4 vCPUs (Intel Xeon).", "Our DFT code, r²SCAN single point, 16 runs (spin-polarised): from 15 s (11 atoms, 192 k-points, light settings) to 2.2 min (22 atoms, 72 k-points, light settings) on 16 vCPUs, summing to 15 min.", "Our DFT code, r²SCAN relaxation, 2 runs (spin-polarised, 5 steps): 54 s (11 atoms, 200 k-points) and 2.0 min (22 atoms, 192 k-points) on 16 vCPUs (Intel Xeon).", "Our DFT code, r²SCAN single point with band energies (22 atoms, 192 k-points, bands at 154 k-points, spin-polarised): 2.9 min on 16 vCPUs (Intel Xeon).", "Our DFT code, r²SCAN single point with density of states (22 atoms, 50 k-points, 400-point k-mesh for the density of states, spin-polarised): 77 s on 16 vCPUs (Intel Xeon).", "Our DFT code, r²SCAN+SOC single point with density of states (22 atoms, 50 k-points, 400-point k-mesh for the density of states): 5.8 min on 16 vCPUs (Intel Xeon).", "Together these used 7.5 vCPU-hours."]}}